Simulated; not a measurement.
{"subject": "a clean grain boundary", "material": "Cu (fcc)", "boundary": "Σ53 (950)[001] symmetric tilt boundary", "method": "Plane-wave PAW DFT in our DFT code, at 0 K, without vibrations or spin–orbit coupling. The cell is a periodic bicrystal of 164 atoms, with two equivalent boundaries about 15 Å apart. r²SCAN relaxed its atoms (to 0.01 eV/Å, from a shaken start in place of the program's test for saddles) and its third vector, with the other two held at r²SCAN's bulk lattice. The boundary's energy is the bicrystal's excess over the perfect crystal, on the same k-points in the plane. The work of separation is the energy to part one boundary into two faces in the same repeat, so it has no plastic work and no larger reconstruction. The faces are as the cut leaves them, and may keep part of the boundary. r²SCAN relaxed the faces on a coarser mesh, and their energy is on the bicrystal's. The values in PBEsol and RPBE are single points on r²SCAN's structures, scaled evenly to each method's own bulk volume. The bicrystal's mesh has 48 k-points, a Gaussian smearing of 0.15 eV is extrapolated to none, and the smooth cutoff's middle is 450 eV in r²SCAN, 450 eV in PBEsol and 450 eV in RPBE. The search for lower electronic states was on for these energies.", "search": "Potentials only proposed the structures. 1,805 trials, many with annealing, varied the grains' slide and the boundary's number of atoms, in one coincidence cell alone. Most ran on the learned potential NEP89, and the learned potential PET-MAD ranked the best. The first two searches, which were independent, ended on the same energy. r²SCAN relaxed 3 candidates, and this is the lowest that ended soundly, or the simplest within 0.003 J/m² plus 0.7% of it. The cut is the weakest that the potential found among 115 flat and wavy ones, with the two weakest compared in r²SCAN.", "lab_check": "This sort missed its lab check, of clean boundaries in metals. The median of three of our higher-energy boundaries stood for a polycrystal. The energies were measured hot, and ours are at 0 K. Works of separation are unchecked.", "our_tests": "These are of samples from all our crystals. Of 62 boundaries searched again, about three times as long and from other seeds, 4 fell by 3 to 5% in energy and no other by over 1%. In 30, grains 1.7 times as thick changed the energy by 1.3% on average (at most 6.5%), and the excess volume by 0.03 Å (10% of its mean). Relaxing 13 again, with no symmetry and the program's own tolerances and test for saddles, left 12 within 0.5%, while one grain of the other transformed. On six, VASP's r²SCAN was within 3% of our DFT code's in the work of separation, and in the energy within 4%, or 0.003 J/m² for a twin of 0.02.", "geometry": {"relation": "The upper grain is the lower one turned by 180° about the boundary's normal.", "disorientation_deg": 31.9, "lower_grain's_directions": {"x": "[001]", "y": "[5-90]"}, "r²SCAN_lattice_constants_A": [3.576, 3.576, 3.576], "in_series": ["symmetric tilt about [001], at 58.1° (the tilt angle, which is 0° on (100))"]}, "boundary_energy_J_m2": {"r²SCAN": 0.996, "PBEsol": 1.045, "RPBE": 0.806}, "work_of_separation_J_m2": {"r²SCAN": 2.86, "PBEsol": 3.0, "RPBE": 2.0}, "agreement": "The methods agree on the sign of the boundary's energy, and span 24% of r²SCAN's value. The methods agree on the sign of the work of separation, and span 35% of r²SCAN's value.", "r²SCAN_form": {"about": "A bond joins atoms within 3.05 Å. An atom is disturbed if its nearest shells, of twelve or more atoms, lie, as a root mean square, over a tenth of the shortest bond from their places in either grain. A hole's radius is the distance from its middle to the nearest nucleus. Counts are for one boundary.", "excess_volume_A3_per_A2": 0.31, "repeat_in_coincidence_cells": 1, "repeat's_area_A2": 65.8, "the_boundary's_plane_is": "a glide plane", "disturbed_atoms_per_nm2": 36.5, "net_bonds_missing_per_nm2": 18.2, "bonds_cut_in_separation_per_nm2": 51.7, "shortest_distances_A": {"bicrystal": {"Cu–Cu": 2.27}, "bulk": {"Cu–Cu": 2.53}}, "roomiest_hole's_radius_A": {"bicrystal": 2.03, "bulk": 1.79}}, "r²SCAN_sites": {"about": "The 12 most disturbed of the boundary's unlike sites, and then the bulk's.", "columns": ["element", "height_over_the_boundary_A", "in_each_repeat", "bonds", "shortest_bond_A", "mean_bond_A", "voronoi_volume_A3", "bader_charge_e"], "rows": [["Cu", 0.51, 2, 10, 2.27, 2.47, 11.2, -0.09], ["Cu", 0.54, 2, 10, 2.29, 2.48, 11.7, -0.08], ["Cu", 0.57, 2, 13, 2.57, 2.67, 13.4, 0.06], ["Cu", 0.64, 2, 12, 2.54, 2.63, 13.2, 0.04], ["Cu", 1.73, 2, 10, 2.29, 2.49, 12.0, -0.05], ["Cu", 1.73, 2, 10, 2.27, 2.46, 11.6, -0.04], ["Cu", 0.68, 2, 11, 2.43, 2.52, 11.9, -0.01], ["Cu", 0.96, 2, 11, 2.44, 2.58, 12.9, 0.07], ["Cu", 1.13, 2, 11, 2.44, 2.57, 12.8, 0.03], ["Cu", 2.35, 2, 11, 2.45, 2.55, 12.5, 0.01], ["Cu", 2.33, 2, 11, 2.43, 2.53, 12.1, 0.02], ["Cu", 1.81, 2, 12, 2.4, 2.54, 11.5, -0.02], ["Cu", "bulk", null, 12, 2.53, 2.53, 11.4, 0.0]]}, "r²SCAN_other_forms": [{"repeat_in_coincidence_cells": 1, "boundary_energy_J_m2": 0.999, "excess_volume_A3_per_A2": 0.31}, {"repeat_in_coincidence_cells": 1, "boundary_energy_J_m2": 1.019, "excess_volume_A3_per_A2": 0.31}], "r²SCAN_structure": {"about": "The relaxed bicrystal, in Cartesian Å. One boundary lies at z = 14.55, and the other at about 0.", "cell": [[3.576, 0.0, 0.0], [0.0, 18.407, 0.0], [0.0, 0.0, 29.101]], "atoms": ["Cu 0.00 9.90 0.51", "Cu 1.79 5.83 0.54", "Cu 0.00 12.48 0.57", "Cu 1.79 16.39 0.64", "Cu 0.00 1.82 0.68", "Cu 1.79 8.29 0.96", "Cu 0.00 4.27 1.13", "Cu 1.79 0.30 1.73", "Cu 0.00 14.78 1.73", "Cu 1.79 10.83 1.81", "Cu 0.00 6.77 1.94", "Cu 1.79 2.79 2.10", "Cu 0.00 17.17 2.33", "Cu 1.79 13.23 2.35", "Cu 0.00 9.17 2.73", "Cu 1.79 5.18 2.85", "Cu 0.00 1.22 3.12", "Cu 1.79 15.65 3.19", "Cu 0.00 11.69 3.25", "Cu 1.79 7.62 3.51", "Cu 0.00 3.65 3.68", "Cu 1.79 18.03 4.02", "Cu 0.00 14.07 4.06", "Cu 1.79 10.09 4.20", "Cu 0.00 6.08 4.39", "Cu 1.79 2.10 4.60", "Cu 0.00 16.48 4.81", "Cu 1.79 12.52 4.85", "Cu 0.00 8.50 5.10", "Cu 1.79 4.51 5.27", "Cu 0.00 0.51 5.52", "Cu 1.79 14.93 5.64", "Cu 0.00 10.97 5.72", "Cu 1.79 6.94 5.96", "Cu 0.00 2.96 6.15", "Cu 1.79 17.34 6.41", "Cu 0.00 13.37 6.47", "Cu 1.79 9.39 6.61", "Cu 0.00 5.38 6.84", "Cu 1.79 1.39 7.04", "Cu 0.00 15.78 7.25", "Cu 1.79 11.83 7.30", "Cu 0.00 7.81 7.51", "Cu 1.79 3.82 7.71", "Cu 0.00 18.22 7.94", "Cu 1.79 14.24 8.08", "Cu 0.00 10.27 8.14", "Cu 1.79 6.25 8.40", "Cu 0.00 2.26 8.59", "Cu 1.79 16.64 8.83", "Cu 0.00 12.68 8.91", "Cu 1.79 8.69 9.03", "Cu 0.00 4.69 9.28", "Cu 1.79 0.70 9.45", "Cu 0.00 15.09 9.70", "Cu 1.79 11.13 9.74", "Cu 0.00 7.11 9.95", "Cu 1.79 3.13 10.16", "Cu 0.00 17.52 10.35", "Cu 1.79 13.54 10.49", "Cu 0.00 9.58 10.53", "Cu 1.79 5.56 10.87", "Cu 0.00 1.58 11.04", "Cu 1.79 15.92 11.30", "Cu 0.00 11.96 11.36", "Cu 1.79 7.99 11.43", "Cu 0.00 4.03 11.70", "Cu 1.79 0.04 11.82", "Cu 0.00 14.38 12.20", "Cu 1.79 10.44 12.22", "Cu 0.00 6.42 12.45", "Cu 1.79 2.43 12.61", "Cu 0.00 16.78 12.74", "Cu 1.79 12.83 12.82", "Cu 0.00 8.91 12.82", "Cu 1.79 4.93 13.42", "Cu 0.00 0.91 13.59", "Cu 1.79 7.38 13.87", "Cu 0.00 11.22 13.91", "Cu 1.79 15.13 13.98", "Cu 0.00 3.38 14.01", "Cu 1.79 17.71 14.04", "Cu 0.00 8.51 15.06", "Cu 1.79 12.58 15.09", "Cu 0.00 5.92 15.12", "Cu 1.79 2.01 15.19", "Cu 0.00 16.59 15.23", "Cu 1.79 10.11 15.51", "Cu 0.00 14.13 15.68", "Cu 1.79 18.11 16.28", "Cu 0.00 3.62 16.28", "Cu 1.79 7.58 16.36", "Cu 0.00 11.64 16.49", "Cu 1.79 15.62 16.65", "Cu 0.00 1.23 16.88", "Cu 1.79 5.18 16.90", "Cu 0.00 9.24 17.28", "Cu 1.79 13.23 17.40", "Cu 0.00 17.19 17.67", "Cu 1.79 2.75 17.74", "Cu 0.00 6.72 17.80", "Cu 1.79 10.79 18.06", "Cu 0.00 14.76 18.23", "Cu 1.79 0.38 18.57", "Cu 0.00 4.34 18.61", "Cu 1.79 8.32 18.75", "Cu 0.00 12.33 18.94", "Cu 1.79 16.31 19.15", "Cu 0.00 1.93 19.36", "Cu 1.79 5.89 19.40", "Cu 0.00 9.90 19.65", "Cu 1.79 13.89 19.82", "Cu 0.00 17.89 20.08", "Cu 1.79 3.48 20.19", "Cu 0.00 7.44 20.27", "Cu 1.79 11.47 20.51", "Cu 0.00 15.45 20.70", "Cu 1.79 1.07 20.96", "Cu 0.00 5.03 21.02", "Cu 1.79 9.02 21.16", "Cu 0.00 13.02 21.39", "Cu 1.79 17.02 21.59", "Cu 0.00 2.62 21.80", "Cu 1.79 6.58 21.85", "Cu 0.00 10.59 22.06", "Cu 1.79 14.59 22.26", "Cu 0.00 0.19 22.49", "Cu 1.79 4.17 22.63", "Cu 0.00 8.14 22.69", "Cu 1.79 12.16 22.95", "Cu 0.00 16.15 23.14", "Cu 1.79 1.76 23.39", "Cu 0.00 5.73 23.46", "Cu 1.79 9.72 23.58", "Cu 0.00 13.72 23.83", "Cu 1.79 17.71 24.00", "Cu 0.00 3.32 24.25", "Cu 1.79 7.28 24.29", "Cu 0.00 11.30 24.50", "Cu 1.79 15.28 24.71", "Cu 0.00 0.89 24.90", "Cu 1.79 4.86 25.04", "Cu 0.00 8.82 25.08", "Cu 1.79 12.85 25.42", "Cu 0.00 16.82 25.59", "Cu 1.79 2.49 25.85", "Cu 0.00 6.45 25.91", "Cu 1.79 10.42 25.98", "Cu 0.00 14.38 26.25", "Cu 1.79 18.37 26.37", "Cu 0.00 4.03 26.75", "Cu 1.79 7.97 26.77", "Cu 0.00 11.99 27.00", "Cu 1.79 15.97 27.16", "Cu 0.00 1.62 27.29", "Cu 1.79 5.58 27.37", "Cu 0.00 9.50 27.37", "Cu 1.79 13.48 27.97", "Cu 0.00 17.50 28.14", "Cu 1.79 11.02 28.42", "Cu 0.00 7.19 28.46", "Cu 1.79 3.28 28.53", "Cu 0.00 15.03 28.56", "Cu 1.79 0.69 28.59"]}, "run_times": ["search for the boundary's low forms, on the learned potential NEP89 (in LAMMPS) and the learned potential PET-MAD, 2 runs: 586 to 806 s each on 16 vCPUs (AMD EPYC).", "r²SCAN relaxation of the bulk, in our DFT code (1 atoms): 13 s on 16 vCPUs (AMD EPYC).", "r²SCAN relaxation of one form of the boundary, with single points of it and of the perfect crystal, in our DFT code, 3 runs (164 to 168 atoms): 287 to 372 s each on 32 vCPUs (AMD EPYC).", "r²SCAN single points of the bicrystal and the perfect crystal, in our DFT code, 3 runs (84 to 168 atoms): 1,117 to 2,656 s each on 32 vCPUs (AMD EPYC, Intel Xeon).", "search for the weakest cut, on the learned potential PET-MAD (164 atoms): 87 s on 16 vCPUs (AMD EPYC).", "r²SCAN relaxation and single point of the cleaved cell, in our DFT code, 2 runs (164 atoms): 979 to 1,001 s each on 32 vCPUs (AMD EPYC).", "PBEsol relaxation of the bulk, in our DFT code (1 atoms): 12 s on 16 vCPUs (AMD EPYC).", "PBEsol single points of the bicrystal and the perfect crystal, in our DFT code (84 atoms): 1,537 s on 32 vCPUs (AMD EPYC).", "PBEsol single point of the cleaved cell, in our DFT code (164 atoms): 1,036 s on 32 vCPUs (AMD EPYC).", "RPBE relaxation of the bulk, in our DFT code (1 atoms): 13 s on 16 vCPUs (AMD EPYC).", "RPBE single points of the bicrystal and the perfect crystal, in our DFT code (164 atoms): 469 s on 32 vCPUs (AMD EPYC).", "RPBE single point of the cleaved cell, in our DFT code (164 atoms): 1,154 s on 32 vCPUs (Intel Xeon)."]}